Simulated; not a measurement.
{"formula": "LaMnCoGe2", "space_group": "I-4m2", "property": "surface energy and work function", "of": {"face": "(0 0 1)", "termination": "half a plane of La, with Ge at 1.33 Å beneath it as cut"}, "method": {"name": "r²SCAN on a slab", "program": "dft", "known_error": "In our r²SCAN tests on four faces of Fe and Ni, work functions were 0.25 to 1.0 eV too low, and Fe's mean surface energy matched measurement; other magnets' are untested."}, "notes": ["The slab was started in the crystal's magnetic order, and no other was tried at the face.", "The surface stress is rough: in our test on one face of a metal, it went from 0.8 to 1.9 N/m with the mesh and the thickness.", "The moments are sizes, for each element's outermost atoms, however deep those lie. Each is within a sphere whose radius is about 0.4 of its atom's shortest bond, so a change in that bond at the face changes the value by that alone.", "The cut leaves half of one plane on each side, and a face that ends in a whole plane can have very different values.", "The cut breaks 23.0 La–Ge (3.23 Å), 11.5 La–Co (3.37 Å), 11.5 La–Mn (3.37 Å) and 5.8 Ge–Ge (2.66 Å) bonds per nm², for the two new faces together.", "The slab is bare and stoichiometric. A learned potential (PET-OMat) chose its cut and starting positions, from which r²SCAN relaxed it. A reconstruction may have been missed, and no other thickness was tried.", "The remaining notes are on the crystal's structure and ground state.", "r²SCAN puts the magnetic metals Cr, Fe and Co too low in energy beside many of their compounds, so one that has been made can seem unstable, most of all where that element is among its competing phases.", "r²SCAN can give a metal moments that are too large, or that the real one lacks, and can choose the wrong order."], "values": {"surface_energy_J_per_m2": 1.32, "work_function_eV": 2.11, "tensile_surface_stress_averaged_over_directions_N_per_m": 0.9, "outer_atoms_move_out_from_slab_middle_A": {"La": -0.33}, "moment_within_spheres_of_topmost_atoms_μB": {"Mn": 3.51, "Co": 1.72}, "their_moment_within_spheres_in_the_crystal_μB": {"Mn": 3.54, "Co": 1.47}}, "structure": {"cell": {"a": 4.168, "c": 10.612}, "sites": [["La", "2a", 0, 0, 0], ["Mn", "2c", 0, 0.5, 0.25], ["Co", "2d", 0, 0.5, 0.75], ["Ge", "4e", 0, 0, 0.3745]], "relaxed_in": "r²SCAN", "starting_structure": "a calculated one from the Open Quantum Materials Database", "slab": {"atoms": 20, "thickness_A": 10.6, "surface_cell": {"a": 5.89, "b": 5.89, "gamma": 90.0}}}, "ground_state": {"method": "r²SCAN", "program": "dft", "energy_above_hull_meV_per_atom": 15, "magnetic_order": "antiferromagnetic"}, "notes_on_the_results": {"notes": ["Another cut of this face gives 1.38 J/m², as the mean of its two sides."]}, "run_times": {"this_property": ["The learned potential PET-OMat, first guess at the structure, which DFT may not use (10 atoms): 10 s on 4 vCPUs (AMD EPYC).", "The learned potential PET-OMat, screening and relaxations of candidate slabs, 3 runs (at most 96 atoms): from 30 s (1 face) to 2.9 min (13 faces) on 16 vCPUs, summing to 4.4 min.", "r²SCAN relaxation in a fixed cell, 5 runs (spin-polarised, cell with vacuum): from 29 s (10 atoms, 81 k-points, 4 steps) to 5.7 min (30 atoms, 36 k-points, 5 steps) on 16 vCPUs, summing to 15 min.", "r²SCAN relaxation in a fixed cell (80 atoms, 15 k-points, spin-polarised, cell with vacuum, 6 steps): 31 min on 32 vCPUs (Intel Xeon).", "r²SCAN single point, 10 runs (spin-polarised): from 28 s (10 atoms, 169 k-points, cell with vacuum) to 8.4 min (40 atoms, 52 k-points, cell with vacuum) on 16 vCPUs, summing to 23 min.", "r²SCAN single point (80 atoms, 28 k-points, spin-polarised, cell with vacuum): 26 min on 32 vCPUs (Intel Xeon).", "Together these used 42 vCPU-hours.", "These runs were for 6 cuts of its faces together."]}}